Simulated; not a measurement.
{"series": "the step X–H → H in one of that atom's back bonds, in a cell of charge −1 (X is the site's own atom), at the dangling bonds in a stack of SiO₂ on strained Si₀.₇₅Ge₀.₂₅(001)", "what_changes": "the site", "about": "These values are gathered from the members' own records, and the series may have further members that aren't given here. A pair of members is compared in the methods that have both. The methods disagree on it if two put it in opposite orders, each by more than any stated margin, and it's otherwise too close to tell if one is within that margin. Signs are counted likewise. A percentage is null where the mean size is within the margin. Agreement between methods doesn't show that they're right.", "quantities": [{"quantity": "the barrier from the start, in eV", "methods_and_checks": ["Plane-wave PAW DFT, with waves that fade out about a cutoff of 510 eV and end at 561, the one k-point (¼, ¼, ¼) and 0.01 eV of Gaussian smearing. A learned potential proposed each route, and r²SCAN and HSE06 each relaxed its ends and its elastic band, unless a member's note says otherwise. The other hybrids are single points on HSE06's path, and the other functionals on r²SCAN's. Each member has its own lowest route, so the partner atoms can differ, as well as what the series changes. A route has a start and an end. Each is this route's own local minimum, with the reactants or the products side by side, and their lowest form can lie well under it. Against 10 measured activation energies of H₂'s reaction with dangling bonds and of the H's loss, with zero-point terms, HSE06 was 0.35 eV off on average (16% of their size). That missed our marks, but beat predicting no change between like cases. The others' mean misses were: HISS 0.36 eV (17%), r²SCAN 0.39 eV (18%). At the Si and Ge of a channel, its barriers counted from H₂ in the gas were on average 0.33 eV too low (21%), and its energies to free an H atom 0.48 eV too high (18%). Some of the measured barriers count from H₂ dissolved in the oxide, which could move that first error by 0.1 eV (6%) either way. Those are all in Si, SiGe, SiC or SiO₂, and no other material's, passivant's or step's energy was checked. On SiO₂ on strained Si₀.₇₅Ge₀.₂₅(001): The disorder of so small a cell leaves a built-in field of about 0.5 V/nm in the film, in HSE06, which shifts its levels with depth. The alloy's order has two planes of pure Si and two of half Ge in turn, which a trend with depth will follow. The three planes beside interface 2 have no Ge."], "members": [{"member": "a dangling bond on Si, backed by three Si, at H110, 0.8 Å into the Si₀.₇₅Ge₀.₂₅ from interface 2, strained Si₀.₇₅Ge₀.₂₅(001) under SiO₂", "note": "The hybrids' values are single points on r²SCAN's path. In HSE06, HISS and r²SCAN throughout the step a carrier stays in the stack's own bands, or on atoms further from the site, so the reacting atoms have another charge than the cell's, and the energies have no correction.", "HSE06": 1.76, "HISS": 1.9, "r²SCAN": 1.7}, {"member": "a dangling bond on Si, backed by two Si and one Ge (a centre of the Pb family), at H106, 0.9 Å into the Si₀.₇₅Ge₀.₂₅ from interface 1, strained Si₀.₇₅Ge₀.₂₅(001) under SiO₂", "note": "The hybrids' values are single points on r²SCAN's path. In HSE06, HISS and r²SCAN throughout the step a carrier stays in the stack's own bands, or on atoms further from the site, so the reacting atoms have another charge than the cell's, and the energies have no correction.", "HSE06": 1.77, "HISS": 1.96, "r²SCAN": 1.72}, {"member": "a dangling bond on Si, backed by two Si and one Ge (a model of the Pb1 centre), at H109, 1.0 Å into the Si₀.₇₅Ge₀.₂₅ from interface 1, strained Si₀.₇₅Ge₀.₂₅(001) under SiO₂", "note": "The hybrids' values are single points on r²SCAN's path. In HSE06, HISS and r²SCAN throughout the step a carrier stays in the stack's own bands, or on atoms further from the site, so the reacting atoms have another charge than the cell's, and the energies have no correction.", "HSE06": 1.97, "HISS": 2.13, "r²SCAN": 1.93}, {"member": "a dangling bond on Si, backed by two Si and one O, at H111, 0.7 Å into the Si₀.₇₅Ge₀.₂₅ from interface 2, strained Si₀.₇₅Ge₀.₂₅(001) under SiO₂", "note": "The hybrids' values are single points on r²SCAN's path. In HSE06, HISS and r²SCAN throughout the step a carrier stays in the stack's own bands, or on atoms further from the site, so the reacting atoms have another charge than the cell's, and the energies have no correction.", "HSE06": 1.94, "HISS": 2.16, "r²SCAN": 1.85}], "agreement": {"margin": 0.05, "all methods": {"on_each_member's_sign": {"agree": 4, "disagree": 0}, "on_each_pair's_order": {"agree": 4, "disagree": 0, "too_close_to_tell": 2}}, "HISS against HSE06": {"on_each_member's_sign": {"agree": 4, "disagree": 0}, "on_each_pair's_order": {"agree": 4, "disagree": 0, "too_close_to_tell": 2}, "mean_difference": 0.177, "mean_absolute_difference_as_percent_of_the_mean_size": 9.5, "mean_absolute_difference_in_changes_between_members_as_percent_of_their_mean_size": 33.8}, "r²SCAN against HSE06": {"on_each_member's_sign": {"agree": 4, "disagree": 0}, "on_each_pair's_order": {"agree": 4, "disagree": 0, "too_close_to_tell": 2}, "mean_difference": -0.06, "mean_absolute_difference_as_percent_of_the_mean_size": 3.2, "mean_absolute_difference_in_changes_between_members_as_percent_of_their_mean_size": 20.0}}}, {"quantity": "the reverse barrier, in eV", "methods_and_checks": ["Plane-wave PAW DFT, with waves that fade out about a cutoff of 510 eV and end at 561, the one k-point (¼, ¼, ¼) and 0.01 eV of Gaussian smearing. A learned potential proposed each route, and r²SCAN and HSE06 each relaxed its ends and its elastic band, unless a member's note says otherwise. The other hybrids are single points on HSE06's path, and the other functionals on r²SCAN's. Each member has its own lowest route, so the partner atoms can differ, as well as what the series changes. A route has a start and an end. Each is this route's own local minimum, with the reactants or the products side by side, and their lowest form can lie well under it. Against 10 measured activation energies of H₂'s reaction with dangling bonds and of the H's loss, with zero-point terms, HSE06 was 0.35 eV off on average (16% of their size). That missed our marks, but beat predicting no change between like cases. The others' mean misses were: HISS 0.36 eV (17%), r²SCAN 0.39 eV (18%). At the Si and Ge of a channel, its barriers counted from H₂ in the gas were on average 0.33 eV too low (21%), and its energies to free an H atom 0.48 eV too high (18%). Some of the measured barriers count from H₂ dissolved in the oxide, which could move that first error by 0.1 eV (6%) either way. Those are all in Si, SiGe, SiC or SiO₂, and no other material's, passivant's or step's energy was checked. On SiO₂ on strained Si₀.₇₅Ge₀.₂₅(001): The disorder of so small a cell leaves a built-in field of about 0.5 V/nm in the film, in HSE06, which shifts its levels with depth. The alloy's order has two planes of pure Si and two of half Ge in turn, which a trend with depth will follow. The three planes beside interface 2 have no Ge."], "members": [{"member": "a dangling bond on Si, backed by three Si, at H110, 0.8 Å into the Si₀.₇₅Ge₀.₂₅ from interface 2, strained Si₀.₇₅Ge₀.₂₅(001) under SiO₂", "note": "The hybrids' values are single points on r²SCAN's path. In HSE06, HISS and r²SCAN throughout the step a carrier stays in the stack's own bands, or on atoms further from the site, so the reacting atoms have another charge than the cell's, and the energies have no correction.", "HSE06": 0.3, "HISS": 0.37, "r²SCAN": 0.27}, {"member": "a dangling bond on Si, backed by two Si and one Ge (a centre of the Pb family), at H106, 0.9 Å into the Si₀.₇₅Ge₀.₂₅ from interface 1, strained Si₀.₇₅Ge₀.₂₅(001) under SiO₂", "note": "The hybrids' values are single points on r²SCAN's path. In HSE06, HISS and r²SCAN throughout the step a carrier stays in the stack's own bands, or on atoms further from the site, so the reacting atoms have another charge than the cell's, and the energies have no correction.", "HSE06": 0.07, "HISS": 0.11, "r²SCAN": 0.05}, {"member": "a dangling bond on Si, backed by two Si and one Ge (a model of the Pb1 centre), at H109, 1.0 Å into the Si₀.₇₅Ge₀.₂₅ from interface 1, strained Si₀.₇₅Ge₀.₂₅(001) under SiO₂", "note": "The hybrids' values are single points on r²SCAN's path. In HSE06, HISS and r²SCAN throughout the step a carrier stays in the stack's own bands, or on atoms further from the site, so the reacting atoms have another charge than the cell's, and the energies have no correction.", "HSE06": 0.05, "HISS": 0.1, "r²SCAN": 0.05}, {"member": "a dangling bond on Si, backed by two Si and one O, at H111, 0.7 Å into the Si₀.₇₅Ge₀.₂₅ from interface 2, strained Si₀.₇₅Ge₀.₂₅(001) under SiO₂", "note": "The hybrids' values are single points on r²SCAN's path. In HSE06, HISS and r²SCAN throughout the step a carrier stays in the stack's own bands, or on atoms further from the site, so the reacting atoms have another charge than the cell's, and the energies have no correction.", "HSE06": 0.06, "HISS": 0.1, "r²SCAN": 0.05}], "agreement": {"margin": 0.05, "all methods": {"on_each_member's_sign": {"agree": 1, "disagree": 0, "too_close_to_tell": 3}, "on_each_pair's_order": {"agree": 3, "disagree": 0, "too_close_to_tell": 3}}, "HISS against HSE06": {"on_each_member's_sign": {"agree": 3, "disagree": 0, "too_close_to_tell": 1}, "on_each_pair's_order": {"agree": 3, "disagree": 0, "too_close_to_tell": 3}, "mean_difference": 0.05, "mean_absolute_difference_as_percent_of_the_mean_size": 41.7, "mean_absolute_difference_in_changes_between_members_as_percent_of_their_mean_size": 13.2}, "r²SCAN against HSE06": {"on_each_member's_sign": {"agree": 1, "disagree": 0, "too_close_to_tell": 3}, "on_each_pair's_order": {"agree": 3, "disagree": 0, "too_close_to_tell": 3}, "mean_difference": -0.015, "mean_absolute_difference_as_percent_of_the_mean_size": 12.5, "mean_absolute_difference_in_changes_between_members_as_percent_of_their_mean_size": 13.2}}}, {"quantity": "the reaction energy, in eV", "methods_and_checks": ["Plane-wave PAW DFT, with waves that fade out about a cutoff of 510 eV and end at 561, the one k-point (¼, ¼, ¼) and 0.01 eV of Gaussian smearing. A learned potential proposed each route, and r²SCAN and HSE06 each relaxed its ends and its elastic band, unless a member's note says otherwise. The other hybrids are single points on HSE06's path, and the other functionals on r²SCAN's. Each member has its own lowest route, so the partner atoms can differ, as well as what the series changes. A route has a start and an end. Each is this route's own local minimum, with the reactants or the products side by side, and their lowest form can lie well under it. Against 10 measured activation energies of H₂'s reaction with dangling bonds and of the H's loss, with zero-point terms, HSE06 was 0.35 eV off on average (16% of their size). That missed our marks, but beat predicting no change between like cases. The others' mean misses were: HISS 0.36 eV (17%), r²SCAN 0.39 eV (18%). At the Si and Ge of a channel, its barriers counted from H₂ in the gas were on average 0.33 eV too low (21%), and its energies to free an H atom 0.48 eV too high (18%). Some of the measured barriers count from H₂ dissolved in the oxide, which could move that first error by 0.1 eV (6%) either way. Those are all in Si, SiGe, SiC or SiO₂, and no other material's, passivant's or step's energy was checked. On SiO₂ on strained Si₀.₇₅Ge₀.₂₅(001): The disorder of so small a cell leaves a built-in field of about 0.5 V/nm in the film, in HSE06, which shifts its levels with depth. The alloy's order has two planes of pure Si and two of half Ge in turn, which a trend with depth will follow. The three planes beside interface 2 have no Ge."], "members": [{"member": "a dangling bond on Si, backed by three Si, at H110, 0.8 Å into the Si₀.₇₅Ge₀.₂₅ from interface 2, strained Si₀.₇₅Ge₀.₂₅(001) under SiO₂", "note": "The hybrids' values are single points on r²SCAN's path. In HSE06, HISS and r²SCAN throughout the step a carrier stays in the stack's own bands, or on atoms further from the site, so the reacting atoms have another charge than the cell's, and the energies have no correction.", "HSE06": 1.46, "HISS": 1.53, "r²SCAN": 1.43}, {"member": "a dangling bond on Si, backed by two Si and one Ge (a centre of the Pb family), at H106, 0.9 Å into the Si₀.₇₅Ge₀.₂₅ from interface 1, strained Si₀.₇₅Ge₀.₂₅(001) under SiO₂", "note": "The hybrids' values are single points on r²SCAN's path. In HSE06, HISS and r²SCAN throughout the step a carrier stays in the stack's own bands, or on atoms further from the site, so the reacting atoms have another charge than the cell's, and the energies have no correction.", "HSE06": 1.71, "HISS": 1.84, "r²SCAN": 1.67}, {"member": "a dangling bond on Si, backed by two Si and one Ge (a model of the Pb1 centre), at H109, 1.0 Å into the Si₀.₇₅Ge₀.₂₅ from interface 1, strained Si₀.₇₅Ge₀.₂₅(001) under SiO₂", "note": "The hybrids' values are single points on r²SCAN's path. In HSE06, HISS and r²SCAN throughout the step a carrier stays in the stack's own bands, or on atoms further from the site, so the reacting atoms have another charge than the cell's, and the energies have no correction.", "HSE06": 1.91, "HISS": 2.03, "r²SCAN": 1.88}, {"member": "a dangling bond on Si, backed by two Si and one O, at H111, 0.7 Å into the Si₀.₇₅Ge₀.₂₅ from interface 2, strained Si₀.₇₅Ge₀.₂₅(001) under SiO₂", "note": "The hybrids' values are single points on r²SCAN's path. In HSE06, HISS and r²SCAN throughout the step a carrier stays in the stack's own bands, or on atoms further from the site, so the reacting atoms have another charge than the cell's, and the energies have no correction.", "HSE06": 1.88, "HISS": 2.06, "r²SCAN": 1.8}], "agreement": {"margin": 0.05, "all methods": {"on_each_member's_sign": {"agree": 4, "disagree": 0}, "on_each_pair's_order": {"agree": 5, "disagree": 0, "too_close_to_tell": 1}}, "HISS against HSE06": {"on_each_member's_sign": {"agree": 4, "disagree": 0}, "on_each_pair's_order": {"agree": 5, "disagree": 0, "too_close_to_tell": 1}, "mean_difference": 0.125, "mean_absolute_difference_as_percent_of_the_mean_size": 7.2, "mean_absolute_difference_in_changes_between_members_as_percent_of_their_mean_size": 22.4}, "r²SCAN against HSE06": {"on_each_member's_sign": {"agree": 4, "disagree": 0}, "on_each_pair's_order": {"agree": 5, "disagree": 0, "too_close_to_tell": 1}, "mean_difference": -0.045, "mean_absolute_difference_as_percent_of_the_mean_size": 2.6, "mean_absolute_difference_in_changes_between_members_as_percent_of_their_mean_size": 10.5}}}]}